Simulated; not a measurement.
{"formula": "MgMo3S4", "space_group": "P-1", "property": "Seebeck coefficient against doping and temperature", "of": {"carriers": "holes"}, "method": {"name": "Boltzmann equation at a constant relaxation time, on HSE06's bands with spin–orbit coupling, as our own script fitted them to its levels and r²SCAN's", "program": "The DFT code and BoltzTraP2 26.3.1", "known_error": "In our only tests with gaps over 1 eV in r²SCAN, on three oxides and TiCoSb, whose gaps reach 2.2 eV, it fell short of all 14 measured coefficients, typically by a third."}, "notes": ["BoltzTraP2 interpolated the bands from 531 k-points that symmetry leaves distinct, and misses further points near the edges by about 2 meV.", "Each mass is that of one parabolic band with as many holes and the same conductivity or Seebeck coefficient.", "The values without an axis are for grains of all orientations side by side. In so low a symmetry the axes are the conductivity's principal ones, which are found anew at each doping and temperature.", "While one sign of carrier conducts, the coefficient depends on how the relaxation time changes with energy, and not on its length. The second set of values has scattering in proportion to the density of states, which in doped crystals missed measurements by more, nearly always falling short, and sometimes had the wrong sign.", "The highest power factor is sought among the dopings of 10¹⁷ to 10²¹ per cm³ that give the coefficient the carriers' own sign, and leave the Fermi level within 0.5 eV of the gap.", "Doping only moves the Fermi level in the static crystal's bands, which is crude at 10²¹ per cm³. Phonon drag and polarons are left out, and whether the crystal can be so doped or so heated isn't calculated.", "The remaining notes are on the crystal's structure and ground state.", "The gap in r²SCAN is typically 20 to 30% too narrow, by our tests."], "caution": "Some of these results are doubtful; see the notes after them.", "values": {"net_doping_per_cm3": [1e+18, 1e+19, 1e+20, 1e+21], "seebeck_coefficient_microvolt_per_K": {"300 K": [618, 421, 235, 89], "600 K": [720, 522, 326, 141], "900 K": [764, 566, 368, 175]}, "seebeck_coefficient_with_scattering_by_density_of_states_microvolt_per_K": {"300 K": [524, 327, 140, 22], "600 K": [641, 443, 248, 86], "900 K": [708, 509, 313, 134]}, "seebeck_coefficient_by_axis_microvolt_per_K": {"best conducting": {"300 K": [616, 420, 233, 89], "600 K": [716, 518, 321, 135], "900 K": [756, 557, 359, 164]}, "second": {"300 K": [603, 406, 219, 86], "600 K": [712, 514, 318, 150], "900 K": [772, 573, 377, 191]}, "third": {"300 K": [643, 446, 259, 94], "600 K": [736, 538, 341, 142], "900 K": [771, 573, 374, 176]}}, "conductivity_over_relaxation_time_1e18_per_ohm_m_s": {"300 K": [0.019, 0.19, 1.8, 12], "600 K": [0.012, 0.12, 1.1, 9.1], "900 K": [0.0086, 0.086, 0.84, 7.3]}, "conductivity_over_relaxation_time_by_axis_1e18_per_ohm_m_s": {"best conducting": {"300 K": [0.026, 0.26, 2.4, 16], "600 K": [0.016, 0.16, 1.5, 12], "900 K": [0.011, 0.11, 1.1, 9.3]}, "second": {"300 K": [0.019, 0.19, 1.7, 10], "600 K": [0.01, 0.1, 1.0, 7.8], "900 K": [0.0076, 0.076, 0.74, 6.6]}, "third": {"300 K": [0.012, 0.12, 1.2, 9.7], "600 K": [0.009, 0.09, 0.88, 7.4], "900 K": [0.007, 0.07, 0.69, 6.0]}}, "undoped_seebeck_coefficient_microvolt_per_K": {"900 K": -384}, "undoped_seebeck_coefficient_with_scattering_by_density_of_states_microvolt_per_K": {"900 K": -396}, "undoped_seebeck_coefficient_by_axis_microvolt_per_K": {"best conducting": {"900 K": -441}, "second": {"900 K": -528}, "third": {"900 K": -64}}, "undoped_conductivity_over_relaxation_time_1e18_per_ohm_m_s": {"900 K": 0.00011}, "undoped_conductivity_over_relaxation_time_by_axis_1e18_per_ohm_m_s": {"best conducting": {"900 K": 0.00013}, "second": {"900 K": 0.00013}, "third": {"900 K": 8e-05}}, "undoped_carriers_of_each_sign_per_cm3": {"900 K": 4500000000000000.0}, "fermi_level_below_the_valence_band_top_eV": {"300 K": [-0.12, -0.06, 0.01, 0.1], "600 K": [-0.31, -0.2, -0.07, 0.07], "900 K": [-0.53, -0.35, -0.17, 0.02]}, "conductivity_mass_in_electron_masses": {"300 K": [1.5, 1.5, 1.6, 2.4], "600 K": [2.4, 2.4, 2.5, 3.1], "900 K": [3.3, 3.3, 3.3, 3.9]}, "seebeck_mass_in_electron_masses": {"300 K": [2.6, 2.6, 2.8, 3.2], "600 K": [2.9, 2.9, 2.9, 2.8], "900 K": [2.7, 2.7, 2.7, 2.6]}, "highest_power_factor_over_relaxation_time_1e10_W_per_m_K2_s": {"300 K": 12, "600 K": 19, "900 K": 23}, "doping_at_that_power_factor_per_cm3": {"300 K": 4e+20, "600 K": 6e+20, "900 K": 9e+20}, "seebeck_coefficient_at_that_power_factor_microvolt_per_K": {"300 K": 147, "600 K": 182, "900 K": 188}, "gap_of_these_bands_eV": 1.89}, "structure": {"cell": {"a": 6.571, "b": 6.627, "c": 6.691, "alpha": 100.07, "beta": 90.94, "gamma": 98.09}, "sites": [["Mg", "2i", 0.0167, 0.209, 0.3973], ["Mo", "2i", 0.2306, 0.4043, 0.0438], ["Mo", "2i", 0.4164, 0.5313, 0.7359], ["Mo", "2i", 0.4589, 0.7718, 0.1039], ["S", "2i", 0.1441, 0.7061, 0.902], ["S", "2i", 0.2028, 0.1731, 0.7101], ["S", "2i", 0.2688, 0.6232, 0.3872], ["S", "2i", 0.364, 0.1384, 0.2106]], "relaxed_in": "r²SCAN", "starting_structure": "a calculated one from the Alexandria database"}, "ground_state": {"method": "r²SCAN", "program": "dft", "energy_above_hull_meV_per_atom": 0, "magnetic_order": "none"}, "notes_on_the_results": {"notes": ["The bands are r²SCAN's, corrected by a fit to HSE06's own levels at 52 k-points. Near the edges the fit misses a point that is left out of it by about 17 meV, on average.", "The bands have a gap of 1.89 eV, against a gap of 1.34 eV in r²SCAN with spin–orbit coupling.", "Within 0.3 eV of their top, the valence bands have maxima at a point near k = (0.28, 0.08, 0.17) (2 valleys), at a point near k = (−0.08, 0.22, 0.28) (2 valleys, 0.06 eV lower), at a point near k = (0.13, 0.18, 0.17) (2 valleys, 0.19 eV lower), at a point near k = (0.15, −0.17, 0.13) (2 valleys, 0.27 eV lower) and further off at other points. Here k is in the reciprocal axes of the conventional cell. Near the conduction band's bottom the fit misses one of HSE06's own levels by 39 meV. Valleys with a barrier of under 15 meV between them count as one.", "The undoped values hang on the gap, and the coefficient above all on the assumption that electrons and holes have the same relaxation time. At 900 K they hold only for a perfect crystal, since a real one's defects can outnumber so few carriers. At 900 K the coefficient can be tens of μV/K off, since the sums count no state over 18 kT from the Fermi level. At 300 and 600 K the gap is too wide for the sums to give them."]}, "run_times": {"this_property": ["r²SCAN+SOC single point with band energies, 11 runs (16 atoms, 36 k-points): from 28 s (bands at 10 k-points) to 76 s (bands at 76 k-points) on 16 vCPUs (Intel Xeon), summing to 9.6 min.", "Gaussian-process model of a hybrid's correction to the bands, 4 runs: 2 to 3 s each on 4 vCPUs (AMD EPYC), summing to 10 s.", "HSE06+SOC single point with band energies, 4 runs (16 atoms, 16 k-points, light settings): from 3.7 min to 5.9 min (both of those: bands at 12 k-points) on 16 vCPUs (Intel Xeon), summing to 20 min.", "BoltzTraP2, band interpolation and Boltzmann transport (16 atoms, 14 bands, 531 irreducible k-points): 5 s on 4 vCPUs (AMD EPYC).", "BoltzTraP2, band interpolation and search for valleys (16 atoms, 14 bands, 531 irreducible k-points): 3 s on 4 vCPUs (AMD EPYC).", "Together these used 7.9 vCPU-hours."]}}